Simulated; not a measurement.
{"formula": "Rb2InP", "space_group": "Amm2", "property": "electric field gradients and quadrupole couplings", "method": {"name": "r²SCAN+rVV10", "program": "dft", "known_error": "In our tests on 74 crystals, 83 quadrupole couplings of various elements lay typically 10% from the measured ones, and within 25% four times in five, though small ones can be far off."}, "notes": ["The gradients are for atoms at rest. Vzz is the tensor's principal value of largest size. A coupling is the size of eQVzz/h, for the isotope's tabulated quadrupole moment Q (Stone, IAEA, INDC(NDS)-0833, 2021). A site's number counts its element's sites in the structure's order.", "Spin–orbit coupling is left out, which can move the gradients at and beside In. In our tests it moved some heavy elements' by next to nothing, and Bi's in Bi₂Se₃ by over half."], "caution": "The crystal's structure or ground state is in some doubt; see the notes after the results.", "values": {"sites": {"Rb1": {"Vzz_1e21_V_per_m2": -3.87, "asymmetry": 0.29, "isotope": "87Rb", "quadrupole_coupling_size_MHz": 12.5, "highest_NQR_line_MHz": 6.33}, "Rb2": {"Vzz_1e21_V_per_m2": 4.8, "asymmetry": 0.38, "isotope": "87Rb", "quadrupole_coupling_size_MHz": 15.5, "highest_NQR_line_MHz": 7.93}, "In": {"Vzz_1e21_V_per_m2": 31.5, "asymmetry": 0.3, "Vzz_axis": "along b", "isotope": "115In", "quadrupole_coupling_size_MHz": 589, "highest_NQR_line_MHz": 97.4}, "P": {"Vzz_1e21_V_per_m2": -1.73, "asymmetry": 0.25}}}, "structure": {"cell": {"a": 4.156, "b": 5.397, "c": 13.203}, "sites": [["Rb", "2a", 0, 0, 0], ["Rb", "2b", 0.5, 0, 0.3065], ["In", "2a", 0, 0, 0.6934], ["P", "2b", 0.5, 0, 0.5745]], "relaxed_in": "r²SCAN+rVV10", "starting_structure": "a calculated one from the Alexandria database"}, "ground_state": {"method": "r²SCAN+rVV10", "program": "dft", "energy_above_hull_meV_per_atom": 64, "magnetic_order": "none"}, "notes_on_the_results": {"notes": ["By Löwdin's projections, In's p orbital along the axis of Vzz holds 0.44 electrons, and the two across it 0.78 each on average. These counts move charge from anions to cations, so they compare only between sites with like neighbours, and to about 0.03 electron. In our tests such counts followed large changes of a gradient, but not always those of about 10%.", "The remaining notes are on the crystal's structure and ground state.", "In r²SCAN+rVV10, a gap as narrow as this crystal's is often half the real one, or less."]}, "run_times": {"this_property": ["r²SCAN+rVV10 single point with electric field gradients (4 atoms, 240 k-points): 25 s on 4 vCPUs (Intel Xeon).", "r²SCAN+rVV10 single point (4 atoms, 240 k-points): 19 s on 4 vCPUs (Intel Xeon).", "Together these used 2.9 vCPU-minutes."]}}